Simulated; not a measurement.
{"series": "On bare bixbyite In₂O₃(111), one In atom takes one SCH₃ after another", "what_changes": "their number", "about": "These values are gathered from the members' own records, and the series may have further members that aren't given here. A pair of members is compared in the methods that have both. The methods disagree on it if two put it in opposite orders, each by more than any stated margin, and it's otherwise too close to tell if one is within that margin. Signs are counted likewise. A percentage is null where the mean size is within the margin. Agreement between methods doesn't show that they're right.", "quantities": [{"quantity": "the energy to take up the last ligand from its acid, in eV", "methods_and_checks": ["A model of a step in thermal atomic layer etching. Materials and reagents are varied systematically, so this pair needn't be a known or workable etch. Each value is the energy of its equation's right side less the left, so a large positive one is a very unfavourable step. What isn't in square brackets is a gas. Each gas is the one written molecule, though some would condense or form dimers, as those of Al and Ga do strongly. Plane-wave PAW DFT, with no zero-point terms. Learned potentials proposed the structures, r²SCAN+rVV10 converged them, and any other method is a single point on those. RPBE has no dispersion term, so can put a state that dispersion binds, as it does a large adsorbed molecule, far too high. This sort missed our check against whether acetylacetone etches oxide powders continuously, a little or not at all, which tests only an order. Over 9 cases, the energy of an atom's whole removal from one flat face in r²SCAN+rVV10 put 7 of 20 like pairs (35%) in the measured order, where the mark was 75% and chance gives 50%. So these energies alone don't tell which oxides an acid etches. No other acid was tested. Split afterwards, 4 of 6 pairs of one valence were right, but only 3 of the other 14. The likely reason is that these energies lack the entropy of the gas that is used up, and so favour a metal that takes more ligands. With two or more ligands on the atom, one search alone can miss a far lower form. "], "members": [{"member": "1", "note": "[surface] + CH₃SH → [In with 1 SCH₃, 1 H]. With 1 SCH₃, 1 of the surface's own O has changed site. That state's energy includes this, on which the methods can differ much. By DFT, the surface with 1 SCH₃ on its In atom and 1 H on its O atoms is metastable by about 0.7 eV.", "r²SCAN+rVV10": -1.73, "HSE06-D3(BJ)": -1.84, "rev-vdW-DF2": -1.49, "RPBE": -0.81, "ωB97M-V": -1.73}, {"member": "2", "note": "[In with 1 SCH₃, 1 H] + CH₃SH → [In with 2 SCH₃, 2 H]. With 1 SCH₃, 1 of the surface's own O has changed site. That state's energy includes this, on which the methods can differ much. With 2 SCH₃, 1 of the surface's own O has changed site. That state's energy includes this, on which the methods can differ much. By DFT, the surface with 1 SCH₃ on its In atom and 1 H on its O atoms is metastable by about 0.7 eV.", "r²SCAN+rVV10": -1.55, "HSE06-D3(BJ)": -1.68, "rev-vdW-DF2": -1.16, "RPBE": -0.3}, {"member": "3", "note": "No reliable value was found."}], "agreement": {"margin": 0.03, "all methods but RPBE": {"on_each_member's_sign": {"agree": 2, "disagree": 0}, "on_each_pair's_order": {"agree": 1, "disagree": 0}}, "all methods": {"on_each_member's_sign": {"agree": 2, "disagree": 0}, "on_each_pair's_order": {"agree": 1, "disagree": 0}}, "HSE06-D3(BJ) against r²SCAN+rVV10": {"on_each_member's_sign": {"agree": 2, "disagree": 0}, "on_each_pair's_order": {"agree": 1, "disagree": 0}, "mean_difference": -0.12, "mean_absolute_difference_as_percent_of_the_mean_size": 7.3, "mean_absolute_difference_in_changes_between_members_as_percent_of_their_mean_size": 11.1}, "rev-vdW-DF2 against r²SCAN+rVV10": {"on_each_member's_sign": {"agree": 2, "disagree": 0}, "on_each_pair's_order": {"agree": 1, "disagree": 0}, "mean_difference": 0.315, "mean_absolute_difference_as_percent_of_the_mean_size": 19.2, "mean_absolute_difference_in_changes_between_members_as_percent_of_their_mean_size": 83.3}, "RPBE against r²SCAN+rVV10": {"on_each_member's_sign": {"agree": 2, "disagree": 0}, "on_each_pair's_order": {"agree": 1, "disagree": 0}, "mean_difference": 1.08, "mean_absolute_difference_as_percent_of_the_mean_size": 66.2, "mean_absolute_difference_in_changes_between_members_as_percent_of_their_mean_size": 183.3}}}]}